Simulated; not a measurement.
{"formula": "Cu3PS4", "space_group": "Pmn2_1", "property": "relaxed structure and ground state", "method": {"name": "vdW-DF-cx", "program": "VASP 6.6.1", "in_general": "The crystal is relaxed with density functional theory in VASP, a plane-wave PAW code, using vdW-DF-cx, a nonlocal van der Waals functional, with spin. DFT starts from a learned potential's guess (PET-MAD or PET-OMat) where that lies near the starting structure, and from the starting structure too where the guess goes far. A few collinear magnetic orders are tried wherever a moment survives, and the relaxation keeps the starting symmetry unless such an order lowers it. All this is at 0 K, for perfectly ordered crystals, without zero-point energy, spin–orbit coupling or a Hubbard U. VASP gives the energies, forces and stresses, and our own optimiser moves the atoms and the cell, with the stress corrected for the finite cutoff."}, "values": {"volume_Å3_per_atom": 17.01, "density_g_per_cm3": 4.27, "formation_energy_eV_per_atom": -0.305, "band_gap_eV": 1.07, "least_direct_gap_eV": 1.08, "magnetic_order": "none"}, "structure": {"cell": {"a": 7.195, "b": 6.272, "c": 6.031}, "sites": [["Cu", "2a", 0, 0.1499, 0], ["Cu", "4b", 0.2462, 0.3242, 0.49], ["P", "2a", 0, 0.8257, 0.502], ["S", "2a", 0, 0.1377, 0.6243], ["S", "2a", 0, 0.8202, 0.1549], ["S", "4b", 0.2396, 0.6664, 0.6176]], "relaxed_in": "vdW-DF-cx", "starting_structure": "a measured one from the Crystallography Open Database", "before_relaxation": {"space_group": "Pmn2_1", "cell": {"a": 7.282, "b": 6.339, "c": 6.075}, "sites": [["Cu", "2a", 0, 0.1475, 0], ["Cu", "4b", 0.2456, 0.3216, 0.489], ["P", "2a", 0, 0.8234, 0.5016], ["S", "2a", 0, 0.1281, 0.6193], ["S", "2a", 0, 0.8175, 0.1601], ["S", "4b", 0.233, 0.668, 0.6119]]}}, "measured": ["Measured at an unlisted temperature: a = 7.282 Å, b = 6.339 Å and c = 6.075 Å (Zeitschrift für Kristallographie 217, 51, 2002; COD 8104123). The relaxed volume is 3.0% smaller. In the measured cell, the relaxed fractional coordinates put every atom within 0.07 Å of its measured place."], "notes_on_the_results": {"notes": ["Relaxed Cu₃PS₄: space group Pmn2_1, 16 atoms in the primitive cell, 17.01 Å³ per atom, 4.27 g/cm³", "Neighbours: Cu1 has 4 S (2 at 2.27 and 2 at 2.31 Å) [CuS₄ tetrahedron]. Cu2 has 4 S (1 at 2.25, 2 at 2.27 and 1 at 2.28 Å) [CuS₄ tetrahedron, angles 104 to 114°]. P has 4 S (2 at 2.09 and 2 at 2.11 Å). S1 has 1 P at 2.09 Å and 3 Cu at 2.27 Å. S2 has 1 P at 2.09 Å and 3 Cu at 2.27 Å. S3 has 1 P at 2.11 Å and 3 Cu (1 at 2.25, 1 at 2.28 and 1 at 2.31 Å). The shortest Cu–Cu distance is 3.49 Å.", "Formation energy: −0.305 eV per atom, from fcc Cu (space group Fm-3m), black P (space group Cmce; measured enthalpies usually start from red P or else from white P, which lies higher) and orthorhombic S₈ (space group Fddd).", "Magnetism: no moments survive from a start with parallel spins.", "Band gap (vdW-DF-cx): 1.07 eV, indirect, from the zone-boundary point k = (0, 0.5, 0) to Γ. The least direct gap is 1.08 eV, at Γ. Here k is in the reciprocal axes of the conventional cell."]}, "run_times": {"this_calculation": ["VASP, vdW-DF-cx single point, 2 runs (16 atoms): 88 s (96 k-points) and 2.4 min (3×3×3 k-mesh, spin-polarised, light settings) on 32 vCPUs (AMD EPYC).", "The learned potential PET-OMat, finite-difference Hessian to precondition DFT's relaxation (16 atoms): 11 s on 4 vCPUs (AMD EPYC).", "VASP, vdW-DF-cx relaxation (16 atoms, 3×3×3 k-mesh, 3 steps): 5.7 min on 32 vCPUs (AMD EPYC).", "VASP, vdW-DF-cx single point with band energies (16 atoms, 36 k-points, bands at 109 k-points): 2.9 min on 32 vCPUs (AMD EPYC).", "Together these used 6.7 vCPU-hours."]}}